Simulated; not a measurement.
{"formula": "MnFeCo6", "space_group": "Amm2", "property": "magnetocrystalline anisotropy and orbital moments", "method": {"name": "r²SCAN with spin–orbit coupling, in the projected form, by second variation, summed by tetrahedra, without the spins' canting", "program": "dft", "known_error": "On 20 ferromagnetic metals in our tests, given their measured structures and orders, it had the measured easy direction for 16 and the anisotropy constant within a factor of two for 10, but another order can reverse its sign. r²SCAN has no unique form for spins that can tilt. On 60 random magnets with small cells, in the DFT code but with smearing, older PAW data and coarser k-meshes, the spin–orbit part in its multicollinear form, which we trust less, differed from the projected form's by a median of 21%, and had the other sign for 6."}, "notes": ["These values belong to the calculated collinear order, which may well not be the real one, and another order would have others.", "The anisotropy field is 2K/M, the magnetic hardness is √(K/μ₀M²), and the bound on the energy product is for a coercivity as large as that field.", "The anisotropy is for 0 K, and includes the dipolar energy. We haven't tested the orbital moments against measurements.", "An element's sites are numbered as they come in the structure.", "The remaining notes are on the crystal's structure and ground state.", "r²SCAN puts the magnetic metals Cr, Fe and Co too low in energy beside many of their compounds, so one that has been made can seem unstable, most of all where that element is among its competing phases.", "r²SCAN can give a metal moments that are too large, or that the real one lacks, and can choose the wrong order."], "values": {"anisotropy_constant_MJ_per_m3": 0.23, "anisotropy_energy_meV_per_magnetic_atom": 0.017, "easy_axis": "a", "hard_axis": "c", "direction_is_clear_of_the_k_point_error": true, "anisotropy_field_T": 0.26, "magnetic_hardness_parameter": 0.24, "bound_on_the_energy_product_kJ_per_m3": 416, "spin_magnetisation_T": 2.28, "orbital_moments_μB": {"spins along a": {"Mn": 0.016, "Fe": 0.053, "Co1": 0.084, "Co2": 0.083, "Co3": 0.065, "Co4": 0.068}, "spins along b": {"Mn": 0.015, "Fe": 0.052, "Co1": 0.084, "Co2": 0.079, "Co3": 0.067, "Co4": 0.066}}}, "structure": {"cell": {"a": 4.004, "b": 5.676, "c": 7.995}, "sites": [["Mn", "2a", 0, 0, 0], ["Fe", "2b", 0.5, 0, 0.2492], ["Co", "2a", 0, 0, 0.5029], ["Co", "2b", 0.5, 0, 0.7514], ["Co", "4d", 0, 0.2493, 0.25], ["Co", "4e", 0.5, 0.2436, 0.5016]], "relaxed_in": "r²SCAN", "starting_structure": "a calculated one from the Alexandria database"}, "ground_state": {"method": "r²SCAN", "program": "dft", "energy_above_hull_meV_per_atom": 10, "magnetic_order": "ferromagnetic"}, "notes_on_the_results": {"notes": ["Spin–orbit coupling is added to the collinear state by second variation. In r²SCAN the spin moments within atomic spheres are Mn 3.39, Fe 3.01, Co1 2.14, Co2 2.11, Co3 1.99, Co4 1.99 μB. The magnetic atoms are taken to be those of Mn, Fe, Co1, Co2, Co3 and Co4.", "The easiest direction is a. Spins along b cost 0.0167 meV per magnetic atom more, and along c, the hardest, 0.0189. The barrier between the first two is K = 0.235 MJ/m³, to within about 0.027 from the k-points and how they are summed.", "In meV per magnetic atom, the energy along b less that along a is made of +0.0190 from spin–orbit coupling in second variation with smearing, −0.0030 from removing the smearing and +0.0006 from the dipolar fields between the atoms (without a sample's shape). Half the change in each element's spin–orbit energy is Mn +0.0043, Fe +0.0021, Co +0.0124. That splits what two elements cause together equally between them, and would add up to the first part if second order were exact.", "Orbital moments are means over a site's atoms, projected on orthogonalised (Löwdin) atomic orbitals, in second variation, and positive where parallel to the atom's spin.", "The dipolar part is summed over the spin density of the run without spin–orbit coupling. It leaves out each atom's field on itself, taking an atom to be all the points that lie nearest to it.", "In its projected form, r²SCAN sees the spin density only along the direction that is being tested, so a tilt of the spins away from that direction has no exchange field. Symmetry lets the spins cant when they lie along some of these directions. The projected form leaves out the energy of that canting, which can exceed the whole anisotropy, and reverse its sign.", "The finest k-mesh has 4,096 points. The directions' energies are summed on it by tetrahedra, which have no smearing but converge more slowly with the k-mesh. The density, the spin and orbital moments and the elements' shares have a Gaussian smearing of 0.1 eV. The PAW data and the cutoff, of 561 eV, are the defaults of the DFT code."]}, "run_times": {"this_property": ["r²SCAN single point (8 atoms, 512 k-points, spin-polarised): 66 s on 4 vCPUs (Intel Xeon).", "NumPy and SciPy, dipolar sum over the spin density: 5 s on 4 vCPUs (Intel Xeon).", "r²SCAN single point with force-theorem magnetic anisotropy, continued from the converged state (8 atoms, 512 k-points, 4,096-point k-mesh for the non-self-consistent bands, spin-polarised): 12 min on 4 vCPUs (Intel Xeon).", "Together these used 52 vCPU-minutes."]}}